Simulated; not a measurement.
{"formula": "Nb2Co4P3", "space_group": "P-62m", "property": "magnetic ground state among collinear orders", "method": {"name": "r²SCAN", "program": "dft", "known_error": "On metals of V to Ni other than oxides and halides in our tests, it told rightly whether a magnet has a net moment or is an antiferromagnet in 82 of 96, made strong magnets' net moments 14% too large on average, and gave moments to 13 of 22 that have no magnetic order. Its competing phases and elements may have used one too. Put on one zero, their energies agreed within 0.13 meV per atom in nine of ten, but about one magnetic run in fifty ended in another state."}, "notes": ["The moments are spins alone, and a site's is that within a sphere whose radius is about 0.4 of its atom's shortest bond.", "A label such as Nb1 counts that element's sites, in the structure's order.", "The polarisation is averaged over about 0.1 eV.", "r²SCAN puts the magnetic metals Cr, Fe and Co too low in energy beside many of their compounds, so one that has been made can seem unstable, most of all where that element is among its competing phases.", "In our tests r²SCAN made most magnetic metals' net moments too large, a few by over half. A weak moment can be several times too large, and even a large one may not be real."], "caution": "Some of these results are doubtful; see the notes after them.", "structure": {"cell": {"a": 11.842, "c": 3.575}, "sites": [["Nb", "2c", "1/3", "2/3", 0], ["Nb", "3f", 0.4439, 0, 0], ["Nb", "3g", 0.8242, 0, 0.5], ["Co", "1a", 0, 0, 0], ["Co", "3g", 0.275, 0, 0.5], ["Co", "6j", 0.1795, 0.3698, 0], ["Co", "6k", 0.1278, 0.6434, 0.5], ["P", "3f", 0.1751, 0, 0], ["P", "3f", 0.6494, 0, 0], ["P", "6k", 0.1727, 0.4825, 0.5]], "relaxed_in": "r²SCAN", "starting_structure": "a calculated one from the Materials Project"}, "values": {"magnetic_order": "ferromagnetic", "kind_of_order_is_decided_in_this_method": true, "net_moment_μB_per_formula_unit": 2.5, "magnetisation_T": 0.27, "site_moments_μB": {"Nb1": 0.09, "Nb2": 0.09, "Co2": 0.68, "Co3": 0.69, "Co4": 0.69}, "spin_polarisation_at_fermi_level_percent": 96, "whole_band_gap_of_the_insulating_spin_eV": 0.31, "list_of_orders": [{"order": "parallel spins", "energy_meV_per_magnetic_atom": 0}, {"order": "spins opposed in none of the Co2–Co3 pairs at 2.57 Å, none of the Co2–Co2 pairs at 3.58 Å, none of the Co3–Co3 pairs at 3.58 Å and 2/3 of the Co2–Co4 pairs at 3.84 Å", "energy_meV_per_magnetic_atom": 15.4}, {"order": "spins opposed in none of the Co2–Co3 pairs at 2.57 Å, none of the Co2–Co2 pairs at 3.58 Å, none of the Co3–Co3 pairs at 3.58 Å and half of the Co2–Co4 pairs at 3.84 Å (0.4 to 0.8 μB on only 87% of the Co)", "energy_meV_per_magnetic_atom": 19.2}]}, "ground_state": {"method": "r²SCAN", "program": "dft", "energy_above_hull_meV_per_atom": 4}, "notes_on_the_results": {"notes": ["By their coarse meshes of k-points, the list's energies can be several meV off.", "This is the lowest state found from 15 collinear starts. The list's distances and energies, per magnetic atom, are from rougher runs with fewer k-points, on the structure relaxed from parallel spins. With the two compared states relaxed and with the full k-points, the best other state lies 12.6 meV per magnetic atom higher. The list leaves out further states, from +44 up. The atoms that count as magnetic here are 94% of the Co.", "It is a half-metal, with its gap in the minority spin."]}}